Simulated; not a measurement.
{"formula": "K3LaU2Te6", "space_group": "C2/m", "property": "Bader charges", "method": {"name": "r²SCAN+rVV10, with Bader's analysis of the density", "program": "our DFT code", "known_error": "In our tests on over 100 crystals, our DFT code's and VASP's mean charges of an element differed by 0.01 e in the median, and by about 0.3 e at most, in perchlorates, where our DFT code's match a calculation with all the electrons."}, "notes": ["A Bader charge is not an oxidation state: in a salt it's usually smaller, and in an alloy it also counts how the atoms share the space.", "Our own script averages the atoms' charges, and gives any maximum of the density on a bond between two like atoms of a non-metal or metalloid to those atoms.", "The values leave out spin–orbit coupling.", "The remaining notes are on the crystal's structure and ground state.", "A partly filled 5f shell has several states in r²SCAN, and a calculation can end in one that is up to 0.1 eV per atom above the lowest, with another gap and another ranking of the magnetic orders.", "The ground state's moments on uranium are the spins alone, without the orbital moments that spin–orbit coupling brings. The real moments on uranium, and their order, may be quite different, or they may vanish.", "With moments on an open 5f shell, the gap in r²SCAN+rVV10 was typically one to two thirds of HSE06's in our tests, both without spin–orbit coupling, which may narrow them.", "With spin–orbit coupling a gap in r²SCAN+rVV10 is usually too narrow, so it needn't be nearer the real one than the gap without.", "r²SCAN+rVV10 can choose the wrong magnetic order, or give one to a crystal that really has none."], "caution": "The crystal's structure or ground state is in some doubt; see the notes after the results.", "structure": {"cell": {"a": 8.006, "b": 13.86, "c": 8.525, "beta": 108.24}, "sites": [["K", "2a", 0, 0, 0], ["K", "4g", 0, 0.3348, 0], ["La", "2d", 0, 0.5, 0.5], ["U", "4h", 0, 0.1667, 0.5], ["Te", "4i", 0.2351, 0, 0.7186], ["Te", "8j", 0.2419, 0.3312, 0.719]], "relaxed_in": "r²SCAN+rVV10", "starting_structure": "a calculated one from the Alexandria database"}, "values": {"mean_charges_e": {"K": 0.79, "La": 1.74, "U": 1.73, "Te": -1.26}, "mean_basin_volumes_Å3": {"K": 22.4, "La": 23.8, "U": 24.8, "Te": 51.4}}, "ground_state": {"method": "r²SCAN+rVV10", "program": "our DFT code", "energy_above_hull_meV_per_atom": 0, "magnetic_order": "antiferromagnetic"}, "notes_on_the_results": {"notes": ["The remaining notes are on the crystal's structure and ground state.", "The ground state's band edges weren't searched for again with spin–orbit coupling, so its gap with that may be too wide."]}, "run_times": {"this_property": ["Our DFT code, r²SCAN+rVV10 single point with Bader charges, with its SCF unconverged (24 atoms, 64 k-points, spin-polarised): 25 min on 16 vCPUs (Intel Xeon).", "Our DFT code, r²SCAN+rVV10 single point with Bader charges (24 atoms, 64 k-points, spin-polarised): 31 min on 32 vCPUs (Intel Xeon).", "Together these used 23 vCPU-hours."]}}